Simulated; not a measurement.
{"formula": "SnVO4", "space_group": "I4_1md", "property": "effective masses", "method": {"name": "r²SCAN+U without spin–orbit coupling or phonons, as the bare bands' conductivity masses, averaged over each edge's carriers at 300 K", "program": "The DFT code and BoltzTraP2 26.3.1"}, "notes": ["A carrier's mass is the harmonic mean over directions.", "The distance to the next band is the least at one k-point, among the states within 0.1 eV of the edge.", "The masses are averaged over magnetic domains.", "The moments are held in their order, which a real crystal may have lost at 300 K. Another order, even of nearly the same energy, can halve or double a heavy mass.", "These masses can depend strongly on the U, and with the same U two codes differed by a quarter in one of our tests. Real carriers in such a crystal may hop as small polarons, which are left out.", "The remaining notes are on the crystal's structure and ground state.", "r²SCAN+U can choose the wrong magnetic order, or give one to a crystal that really has none.", "A U can give moments to a compound with one d electron that really has none, as it does the metal SrVO₃, and VO₂, whose ions really pair."], "caution": "Some of these results are doubtful; see the notes after them.", "structure": {"cell": {"a": 6.512, "c": 6.206}, "sites": [["Sn", "4a", 0, 0, 0], ["V", "4a", 0, 0, 0.4977], ["O", "8b", 0, 0.1907, 0.2625], ["O", "8b", 0, 0.2028, 0.7421]], "relaxed_in": "r²SCAN+U (U = 1 eV on V)", "starting_structure": "a calculated one from the Alexandria database"}, "values": {"electron_mass_mₑ": 4.6, "electron_masses_by_direction_mₑ": {"in the ab plane": 4.0, "along c": 7.0}, "electron_density_of_states_mass_mₑ": 15, "effective_density_of_conduction_states_at_300_K_per_cm3": 1.4e+21, "distance_to_the_next_conduction_band_of_its_spin_eV": 0.11, "hole_mass_mₑ": 7.4, "hole_masses_by_direction_mₑ": {"in the ab plane": 7.5, "along c": 7.3}, "hole_density_of_states_mass_mₑ": 8.7, "effective_density_of_valence_states_at_300_K_per_cm3": 6.4e+20, "distance_to_the_next_valence_band_of_its_spin_eV": 0.16}, "ground_state": {"method": "r²SCAN+U", "program": "dft", "energy_above_hull_meV_per_atom": 37, "magnetic_order": "antiferromagnetic"}, "notes_on_the_results": {"notes": ["The gap of these bands, 1.23 eV, is well under HSE06's, 2.76, but HSE06 can overstate the gaps of such compounds, so either may be the nearer.", "The magnetic cell is twice as large as the crystal's primitive cell. That folds the bands, so the next band can be the same one, brought from another wavevector.", "The remaining notes are on the crystal's structure and ground state.", "Another structure of this formula, one from the Materials Project in space group Cmmm, lies 13 meV per atom below the crystal."], "on_the_method": {"known_error": "We have no test on magnets or on bands as narrow as its electrons' and holes', whose masses depend strongly on the functional and the U, and whose real carriers often hop as small polarons."}}, "run_times": {"this_property": ["r²SCAN+U single point with band energies, 5 runs (24 atoms, 180 k-points, spin-polarised): from 1.8 min (bands at 320 k-points) to 4.2 min (bands at 296 k-points) on 16 vCPUs, summing to 15 min.", "BoltzTraP2, band interpolation and Boltzmann transport (24 atoms, 10 bands, 594 irreducible k-points): 6 s on 4 vCPUs (AMD EPYC).", "Together these used 4.0 vCPU-hours."]}}